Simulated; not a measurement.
{"material": "amorphous SiO₂/largely crystalline HfO₂ with an oxide layer of 75% Sc and 25% Mg", "family": "dipole layers between amorphous silica and largely crystalline hafnia", "design": {"dopant": "Mg", "codopant": "Sc", "share": 75}, "added_cations_1e14_per_cm2": {"Mg": 1.81, "Sc": 5.44}, "method": "Learned potentials made this structure. NEP89 quenched the two films, and PET-MAD relaxed them, and then, with every mass set to 25 u, melted the middle of the stack at 5000 K, held it at 3200 K for 4.5 ps, cooled it to 1400 K in 9 ps and then to 100 K, and relaxed it. r²SCAN at 500 eV (PAW, Γ point, dipole correction) then relaxed it for up to 12 steps, towards 0.12 eV/Å. Atoms tagged 0 stayed where the potentials put them, and those tagged 2 moved as one body. The undoped stacks' and crystalline oxides' values were calculated beforehand in the DFT code, with the same PAW files. A threshold shift is the vacuum step of a blank, which is the same stack with a layer of HfO₂, less this stack's.", "check_against_measurements": "This method missed its check: for six elements, differences between mean shifts were 0.32 V off, where 0.25 was allowed and predicting no change gives 0.44. That supports a large change's direction, and not its size. The other quantities are unchecked. Measured with Sc alone, in other stacks: −0.05 V for a whole film of its oxide, with fixed charge taken out (Adachi et al., ECS Transactions 11(4), 157, 2007).", "limits": "There is no silicon channel, gate metal or fixed charge, and the layer was put at the interface by hand. The potentials have no explicit long-range electrostatics. PET-MAD's energies favour large dipoles more than r²SCAN's do, so it probably exaggerates differences between layers. The slab's free faces can set its gap. The melt's height is fixed by an assumed volume for each oxide, which the added thickness mostly repeats.", "note": "This is one small glass. Its step scatters from glass to glass by 0.6 to 1.2 V, depending on the layer, so only the mean of many is a prediction. A state's shares are as the DFT code divides it among the atoms, and another division would give other shares.", "zero_of_the_shifts": "The blank only adds HfO₂ to HfO₂, which should shift nothing, yet its vacuum step lies 0.26 ± 0.05 V from that of the stack with no layer, for an unknown cause. So the zero of these shifts is unsure by about that much, and those from the blank were mostly more negative than the measured ones. This layer's mean shift is negative from the blank and positive from the stack with no layer, so the calculation doesn't show which way it moves a threshold.", "threshold_shift_of_all_cells_V": {"mean": -0.183, "standard_error": 0.07, "cells": 128, "mean_from_the_stack_with_no_layer": 0.082}, "r2SCAN": {"vacuum_step_hafnia_less_silica_eV": -1.807, "slab_gap_eV": 3.689, "highest_filled_state_shares": {"O": 0.94, "Si": 0.04, "Hf": 0.0, "Sc": 0.0, "Mg": 0.01}, "lowest_empty_state_shares": {"O": 0.39, "Si": 0.02, "Hf": 0.25, "Sc": 0.34, "Mg": 0.0}, "threshold_shift_V": -0.579, "largest_force_left_eV_per_angstrom": 0.447, "dopants": {"Mg": {"effective_coordination_number": 3.08, "oxygen_bond_angstrom": 1.987, "share_of_its_oxygens_on_Si": 0.83, "share_of_its_oxygens_on_Hf": 0.17}, "Sc": {"effective_coordination_number": 4.95, "oxygen_bond_angstrom": 2.072, "share_of_its_oxygens_on_Si": 0.28, "share_of_its_oxygens_on_Hf": 0.8}}, "Si_O_Si_bridges": 39, "oxygens_on_one_Si": 18, "O_O_bonds": 0}, "structure_from_the_learned_potentials": {"cell_angstrom": [10.5, 10.5, 29.0], "elements": "O Si Si Si O O O Si O O O Si Si O Si O Si Si Si O Si O O Si O O O Si Si O O O O O Si O O Si O O Si O O O O Si O O Si O O O O Si O Si O O O Si Si O O Si O O O O O O O O Hf O O Hf O O O O Hf O O Hf Hf O Hf O O O Hf O Hf O O O O O Hf O Hf O O O Hf O O Hf O O Hf Hf O O Hf O O O O Hf Hf O O O O Hf O Hf O O Hf O O O Hf O O O Hf O Hf O O Hf Sc Sc Sc Sc O O O O O O Mg O Mg O Sc O Sc O O", "tags": "1110001111100100011011100101100111000101100000110010101100000111001000012121221112122112221111122121211122121111212222112211112222121122222211211111111111111111111", "positions_angstrom": [[1.858, 2.832, 11.303], [3.38, 6.675, 11.95], [5.582, 7.092, 9.793], [1.159, 3.825, 6.238], [6.919, 7.622, 6.253], [6.469, 1.469, 6.475], [10.334, 4.088, 10.162], [0.246, 2.775, 11.059], [7.264, 7.169, 13.198], [6.842, 3.214, 14.542], [2.206, 7.903, 12.193], [8.874, 3.632, 6.563], [10.361, 4.846, 8.738], [4.156, 3.74, 12.73], [3.841, 4.795, 6.041], [1.033, 4.197, 7.824], [7.846, 0.888, 7.152], [7.287, 0.753, 10.306], [4.706, 9.937, 10.149], [4.77, 3.497, 5.642], [7.76, 6.359, 11.912], [10.266, 1.362, 10.366], [5.596, 1.82, 16.478], [8.081, 8.376, 7.137], [1.217, 0.791, 8.474], [9.21, 6.946, 11.424], [1.856, 8.238, 7.655], [5.331, 0.776, 17.665], [0.51, 0.066, 9.701], [8.982, 2.022, 6.856], [10.392, 9.069, 9.107], [4.353, 6.471, 13.178], [5.645, 8.661, 10.112], [10.408, 0.716, 14.423], [2.26, 1.358, 7.372], [3.602, 4.779, 7.64], [3.718, 9.927, 8.865], [1.446, 1.163, 14.284], [2.317, 4.683, 5.449], [8.057, 10.114, 11.093], [3.093, 3.895, 11.553], [7.567, 8.204, 8.696], [1.594, 2.268, 6.223], [10.159, 4.002, 5.611], [4.715, 6.122, 5.72], [6.066, 3.047, 6.526], [4.107, 6.76, 10.502], [5.642, 0.722, 10.195], [0.318, 7.854, 8.131], [0.245, 6.421, 8.904], [1.338, 9.952, 10.921], [8.157, 9.908, 6.596], [4.164, 4.288, 15.613], [4.162, 3.597, 8.583], [9.93, 2.915, 12.446], [7.013, 2.573, 16.052], [7.372, 3.883, 6.001], [3.384, 2.216, 8.184], [7.768, 0.681, 8.738], [3.17, 9.232, 7.488], [5.41, 7.195, 6.73], [3.909, 3.93, 10.129], [6.754, 6.379, 10.643], [2.394, 9.571, 12.058], [5.585, 6.609, 8.245], [2.811, 0.039, 6.595], [2.148, 0.009, 13.345], [9.612, 7.793, 7.01], [8.996, 4.578, 7.886], [4.389, 8.449, 6.798], [5.712, 3.369, 8.097], [3.867, 9.863, 11.537], [4.276, 10.451, 23.122], [10.22, 6.75, 17.742], [5.749, 10.452, 21.737], [6.096, 5.402, 17.585], [2.984, 8.708, 23.494], [8.269, 6.95, 21.543], [7.299, 3.585, 17.352], [8.038, 8.907, 15.476], [2.494, 3.415, 15.776], [8.272, 3.451, 21.544], [2.166, 7.673, 17.622], [4.277, 3.451, 23.125], [6.861, 5.204, 22.029], [7.136, 5.14, 19.685], [1.042, 7.091, 15.766], [5.744, 6.952, 21.735], [0.178, 1.701, 23.545], [0.177, 8.702, 23.548], [0.514, 1.61, 18.442], [1.949, 1.662, 19.941], [8.344, 3.411, 19.375], [7.165, 1.783, 19.9], [4.393, 8.783, 19.676], [3.023, 10.452, 21.537], [5.424, 8.7, 23.55], [1.816, 8.722, 19.947], [9.529, 3.451, 23.126], [8.175, 1.494, 15.884], [1.61, 5.206, 22.023], [6.497, 5.803, 15.624], [2.096, 5.126, 19.636], [9.974, 3.304, 17.914], [1.614, 1.703, 22.022], [0.493, 6.954, 21.732], [9.669, 5.121, 19.664], [6.864, 1.701, 22.03], [6.699, 10.474, 18.068], [9.51, 8.714, 19.572], [9.277, 10.326, 15.798], [8.591, 6.904, 19.422], [5.749, 3.452, 21.738], [7.37, 7.047, 17.85], [1.613, 8.704, 22.021], [0.498, 10.453, 21.732], [0.175, 5.203, 23.548], [5.422, 5.203, 23.551], [10.161, 6.757, 14.336], [3.348, 3.312, 19.415], [9.526, 6.952, 23.125], [8.275, 10.445, 21.545], [4.386, 9.974, 17.282], [4.741, 4.228, 18.585], [9.651, 1.655, 19.844], [8.269, 10.497, 19.467], [3.021, 3.454, 21.541], [9.531, 10.449, 23.124], [8.235, 5.204, 23.499], [8.238, 1.704, 23.5], [3.156, 10.299, 19.49], [2.981, 5.208, 23.494], [7.097, 8.684, 19.929], [9.63, 0.149, 17.817], [6.862, 8.702, 22.028], [3.017, 6.961, 21.539], [0.496, 3.454, 21.733], [2.985, 1.704, 23.494], [4.274, 6.954, 23.123], [5.425, 1.701, 23.551], [0.603, 4.969, 18.217], [1.662, 2.764, 14.08], [8.235, 8.701, 23.501], [8.011, 2.956, 12.779], [0.516, 8.751, 18.297], [2.614, 9.554, 16.234], [3.196, 7.143, 19.309], [5.234, 4.929, 14.078], [7.451, 2.161, 11.142], [2.534, 8.034, 15.015], [0.402, 9.029, 16.206], [4.758, 6.817, 18.056], [2.054, 3.091, 17.816], [7.761, 4.802, 12.402], [0.37, 6.651, 12.455], [2.288, 5.402, 11.808], [8.574, 8.513, 10.245], [2.295, 1.079, 15.709], [8.027, 7.051, 14.95], [1.754, 10.455, 18.035], [5.865, 8.486, 18.33], [4.419, 1.435, 18.897], [1.362, 5.063, 16.229]]}, "structure_after_r2SCAN": {"cell_angstrom": [10.5, 10.5, 29.0], "elements": "O Si Si Si O O O Si O O O Si Si O Si O Si Si Si O Si O O Si O O O Si Si O O O O O Si O O Si O O Si O O O O Si O O Si O O O O Si O Si O O O Si Si O O Si O O O O O O O O Hf O O Hf O O O O Hf O O Hf Hf O Hf O O O Hf O Hf O O O O O Hf O Hf O O O Hf O O Hf O O Hf Hf O O Hf O O O O Hf Hf O O O O Hf O Hf O O Hf O O O Hf O O O Hf O Hf O O Hf Sc Sc Sc Sc O O O O O O Mg O Mg O Sc O Sc O O", "tags": "1110001111100100011011100101100111000101100000110010101100000111001000012121221112122112221111122121211122121111212222112211112222121122222211211111111111111111111", "positions_angstrom": [[1.805, 2.669, 11.013], [3.239, 6.479, 11.78], [5.415, 6.97, 9.79], [1.159, 3.825, 6.238], [6.919, 7.622, 6.253], [6.469, 1.469, 6.475], [10.322, 4.147, 10.2], [0.193, 2.71, 10.959], [7.204, 7.055, 13.057], [6.701, 2.738, 14.22], [2.136, 7.714, 12.002], [8.874, 3.632, 6.563], [10.361, 4.846, 8.738], [3.881, 3.406, 12.723], [3.841, 4.795, 6.041], [1.033, 4.197, 7.824], [7.846, 0.888, 7.152], [7.263, 0.688, 10.276], [4.675, 9.838, 10.174], [4.77, 3.497, 5.642], [7.575, 6.166, 11.796], [10.15, 1.333, 10.281], [5.499, 1.255, 16.0], [8.081, 8.376, 7.137], [1.217, 0.791, 8.474], [8.991, 6.676, 11.166], [1.856, 8.238, 7.655], [5.234, 0.17, 17.156], [0.489, 0.052, 9.686], [8.982, 2.022, 6.856], [10.392, 9.069, 9.107], [4.3, 6.151, 12.902], [5.57, 8.52, 10.188], [10.112, 0.208, 13.705], [2.26, 1.358, 7.372], [3.602, 4.779, 7.64], [3.718, 9.927, 8.865], [1.08, 0.728, 13.993], [2.317, 4.683, 5.449], [8.014, 10.072, 11.112], [2.989, 3.696, 11.451], [7.567, 8.204, 8.696], [1.594, 2.268, 6.223], [10.159, 4.002, 5.611], [4.715, 6.122, 5.72], [6.066, 3.047, 6.526], [3.88, 6.667, 10.304], [5.625, 0.61, 10.231], [0.318, 7.854, 8.131], [0.245, 6.421, 8.904], [1.278, 10.008, 10.982], [8.157, 9.908, 6.596], [4.164, 3.907, 15.474], [4.162, 3.597, 8.583], [9.968, 2.958, 12.38], [6.925, 2.005, 15.66], [7.372, 3.883, 6.001], [3.384, 2.216, 8.184], [7.768, 0.681, 8.738], [3.17, 9.232, 7.488], [5.41, 7.195, 6.73], [3.945, 3.88, 10.146], [6.467, 6.1, 10.63], [2.332, 9.342, 11.984], [5.585, 6.609, 8.245], [2.811, 0.039, 6.595], [2.099, -0.524, 13.492], [9.612, 7.793, 7.01], [8.996, 4.578, 7.886], [4.389, 8.449, 6.798], [5.712, 3.369, 8.097], [3.795, 9.779, 11.541], [4.254, 9.813, 22.615], [9.873, 6.146, 17.085], [5.726, 9.814, 21.23], [5.945, 4.786, 17.162], [2.961, 8.071, 22.987], [8.246, 6.313, 21.035], [7.23, 2.985, 16.949], [7.944, 8.413, 15.321], [2.456, 3.003, 15.302], [8.249, 2.814, 21.036], [1.752, 6.454, 17.39], [4.254, 2.814, 22.617], [6.838, 4.567, 21.521], [7.117, 4.553, 19.201], [0.907, 6.483, 15.32], [5.721, 6.315, 21.227], [0.155, 1.063, 23.038], [0.154, 8.065, 23.04], [0.536, 1.038, 17.777], [1.871, 1.028, 19.383], [8.383, 2.804, 18.872], [7.151, 1.174, 19.407], [4.332, 8.176, 19.114], [3.0, 9.815, 21.029], [5.402, 8.063, 23.043], [1.782, 8.063, 19.434], [9.506, 2.814, 22.618], [8.117, 0.974, 15.431], [1.587, 4.568, 21.516], [6.478, 5.254, 15.219], [2.025, 4.467, 19.259], [9.999, 2.779, 17.429], [1.591, 1.066, 21.514], [0.47, 6.317, 21.225], [9.662, 4.592, 19.172], [6.841, 1.064, 21.523], [6.595, 9.891, 17.589], [9.463, 8.098, 19.084], [9.213, 9.791, 15.325], [8.472, 6.303, 18.886], [5.726, 2.815, 21.23], [7.207, 6.436, 17.346], [1.59, 8.066, 21.513], [0.475, 9.816, 21.224], [0.152, 4.565, 23.04], [5.399, 4.565, 23.043], [10.024, 6.191, 13.906], [3.277, 2.699, 18.958], [9.504, 6.315, 22.617], [8.252, 9.808, 21.037], [4.283, 9.433, 16.649], [4.716, 3.683, 18.337], [9.623, 1.049, 19.224], [8.227, 9.913, 18.945], [2.998, 2.816, 21.033], [9.508, 9.812, 22.616], [8.212, 4.567, 22.991], [8.215, 1.066, 22.992], [3.095, 9.67, 18.991], [2.958, 4.57, 22.986], [7.043, 8.057, 19.397], [9.599, -0.473, 17.305], [6.839, 8.065, 21.52], [2.994, 6.324, 21.031], [0.473, 2.817, 21.225], [2.962, 1.067, 22.986], [4.251, 6.316, 22.616], [5.402, 1.064, 23.043], [0.584, 4.534, 17.748], [1.726, 2.139, 13.619], [8.212, 8.064, 22.993], [8.023, 2.786, 12.667], [0.432, 8.085, 17.836], [2.457, 9.127, 15.59], [3.14, 6.441, 18.88], [5.14, 4.591, 13.85], [7.45, 2.151, 10.994], [2.552, 7.374, 14.817], [0.38, 8.453, 15.688], [4.621, 6.232, 17.529], [2.093, 2.624, 17.303], [7.609, 4.643, 12.426], [0.1, 5.909, 12.011], [2.154, 5.186, 11.682], [8.51, 8.444, 10.288], [1.327, 0.747, 15.632], [7.98, 6.556, 14.753], [1.742, 9.703, 17.526], [5.792, 7.889, 17.768], [4.339, 0.813, 18.392], [1.182, 4.443, 15.611]]}, "run_times": ["melt and quench of 2 cells with the learned potential PET-MAD, 64 runs (163 atoms): 2,967 to 6,470 s each on 4 vCPUs (AMD EPYC, Intel Xeon).", "r²SCAN relaxation, 128 runs (163 atoms): 99 to 826 s each on 16 vCPUs (AMD EPYC, Intel Xeon).", "HSE06 single point, 4 runs (163 atoms): 669 to 952 s each on 16 vCPUs (Intel Xeon)."]}